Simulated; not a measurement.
{"formula": "C9H8N2S", "space_group": "P4_3", "property": "effective masses", "method": {"name": "r²SCAN+rVV10 without spin–orbit coupling or phonons, as the bare bands' conductivity masses, averaged over each edge's carriers at 300 K", "program": "The DFT code and BoltzTraP2 26.3.1"}, "notes": ["A carrier's mass is the harmonic mean over directions.", "The distance to the next band is the least at one k-point, among the states within 0.1 eV of the edge.", "Coordinates of k are in the reciprocal axes of the conventional cell.", "The remaining notes are on the crystal's structure and ground state.", "In a crystal of molecules, the gap in r²SCAN+rVV10 was typically 35 to 45% narrower than by G₀W₀ in our tests."], "structure": {"cell": {"a": 11.83, "c": 5.66}, "sites": [["C", "4a", -0.0031, 0.3384, 0.0079], ["C", "4a", 0.0026, 0.2108, 0.5964], ["C", "4a", 0.0764, 0.8143, 0.2707], ["C", "4a", 0.079, 0.7496, 0.4764], ["C", "4a", 0.077, 0.3645, 0.8336], ["C", "4a", 0.0782, 0.2995, 0.6266], ["C", "4a", 0.1566, 0.4578, 0.8677], ["C", "4a", 0.1682, 0.5182, 0.0718], ["C", "4a", 0.2927, 0.5751, 0.75], ["H", "4a", 0.0074, 0.612, 0.6687], ["H", "4a", 0.0048, 0.1612, 0.4352], ["H", "4a", 0.1357, 0.8829, 0.2459], ["H", "4a", 0.1404, 0.7678, 0.6136], ["H", "4a", 0.1246, 0.5095, 0.2381], ["H", "4a", 0.139, 0.3191, 0.4892], ["H", "4a", 0.307, 0.414, 0.4332], ["H", "4a", 0.3746, 0.6082, 0.4405], ["N", "4a", 0.2276, 0.4907, 0.6853], ["N", "4a", 0.3697, 0.6267, 0.614], ["S", "4a", 0.2696, 0.6214, 0.0402]], "relaxed_in": "r²SCAN+rVV10", "starting_structure": "a measured one from the Crystallography Open Database"}, "values": {"electron_mass_mₑ": 7.2, "electron_masses_by_direction_mₑ": {"in the ab plane": 21, "along c": 3.1}, "electron_density_of_states_mass_mₑ": 9.8, "effective_density_of_conduction_states_at_300_K_per_cm3": 7.7e+20, "conduction_bottom_at": "near k = (0.45, 0.01, 0.46)", "distance_to_the_next_conduction_band_eV": 0.0, "hole_mass_mₑ": 7.5, "hole_masses_by_direction_mₑ": {"in the ab plane": 16, "along c": 3.6}, "hole_density_of_states_mass_mₑ": 9.4, "effective_density_of_valence_states_at_300_K_per_cm3": 7.2e+20, "valence_top_at": "near k = (0.5, 0.5, 0.33)", "distance_to_the_next_valence_band_eV": 0.0}, "ground_state": {"method": "r²SCAN+rVV10", "program": "dft", "energy_above_hull_meV_per_atom": 196, "magnetic_order": "none"}, "notes_on_the_results": {"notes": ["The remaining notes are on the crystal's structure and ground state.", "Its volume ends 6% smaller than in the measured structure from which it began. The calculation leaves out thermal and zero-point expansion."], "on_the_method": {"known_error": "We have no test on crystals of molecules or on bands as narrow as its electrons' and holes', whose masses depend strongly on the functional, and whose real carriers often hop as small polarons."}}, "run_times": {"this_property": ["r²SCAN+rVV10 single point with band energies, 6 runs (80 atoms, 12 k-points): from 13 s (bands at 2 k-points) to 5.5 min (bands at 320 k-points) on 16 vCPUs (Intel Xeon), summing to 14 min.", "BoltzTraP2, band interpolation and Boltzmann transport (80 atoms, 8 bands, 165 irreducible k-points): 3 s on 4 vCPUs (AMD EPYC).", "Together these used 3.7 vCPU-hours."]}}